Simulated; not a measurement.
{"material": "amorphous Ta₀.₈Hf₀.₂O₂.₀₆N₀.₂₃ on GaN", "family": "amorphous insulators on GaN and silicon carbide", "design": {"channel": "GaN", "host": "Ta", "guest": "Hf", "share": 0.2, "nitrogen": 0.1}, "what": "one cell of amorphous Ta₀.₈Hf₀.₂O₂.₀₆N₀.₂₃", "formula": "Hf6Ta24N6O63", "method": "Quenched from the melt with the learned potential PET-MAD, which also gave the vibrations, and relaxed with its cell in r²SCAN (our DFT code). The gap with vibrations is from one snapshot, so its difference from the gap at rest is noisy. A gap is at Γ. It passes over one filled level for every 20 anions, and up to as many empty ones that are spread over fewer than ten atoms. The optical permittivity is from r²SCAN in VASP.", "check_against_measurements": {"summary": "Barriers for holes were compared with 18 photoemission values from three groups, mostly of simple oxides on GaN. A change of insulator within one group's values was 0.63 eV off, against 1.03 eV for predicting no change, but among the metal oxides alone it was hardly better than predicting no change. Barriers for electrons failed the same check (1.6 eV off, no better than no change), and oxynitrides, the interface's own dipole and the other properties are unchecked.", "properties": {"barrier for holes": {"bar": "missed, with an error in a change of 0.63 eV, where 0.5 was allowed and predicting no change gives 1.03", "least_change_taken_as_resolved": "0.65 eV"}}, "failed": {"barrier for electrons": "an error in a change of 1.63 eV, against a bar of 0.50 and 1.60 for predicting no change"}}, "known_limit": "Against 12 measured cases on GaN and SiC, ten of this method's conduction edges were within about 0.8 eV, as often high as low. MgO's was about 3 eV too low, and that of an oxide of Al and Ti 1.5 eV too high. So a change in the barrier for electrons between insulators was no better than predicting none.", "caveats": ["By our own rule, a cell is partly crystallised if its cations' strongest Bragg peak is over half a perfect crystal's. Glassy ones have 0.15 to 0.4 of it, and some lie between.", "The hybrid's gaps of these glasses can miss those of real films by about 2 eV either way. Silica's is 9.9 eV against a measured 8.9 (Afanas'ev and Stesmans, 2000), and MgO's barriers on GaN are 2.3 eV for holes and 0.1 for electrons, against a measured 1.2 and 2.8 (Supardan and colleagues, 2019)."], "quench_ps": 13.8, "partly_crystallised": false, "density_g_cm3": 7.52, "optical_permittivity_zz": 4.14, "gap_ev": {"r2scan": 3.667, "hse06": 4.606, "dielectric_dependent_pbe0": 5.292, "dielectric_dependent_pbe0_with_vibrations": 5.167}, "cations": {"Hf": {"anions_around": 6.0, "median_bond_angstrom": 2.098}, "Ta": {"anions_around": 5.625, "median_bond_angstrom": 1.965}}, "largest_force_left_ev_angstrom": 0.111, "structure_from_learned_potential": {"lattice_angstrom": [[11.286, 0.0, 0.0], [0.0, 11.286, 0.0], [0.0, 0.0, 11.286]], "sites_fractional": [["O", 0.2921, 0.2504, 0.6462], ["Ta", 0.7746, 0.2415, 0.9794], ["Ta", 0.7956, 0.9854, 0.7766], ["Ta", 0.0775, 0.5749, 0.2779], ["O", 0.9487, 0.5454, 0.3741], ["O", 0.2704, 0.9343, 0.2118], ["O", 0.7918, 0.6324, 0.5267], ["Ta", 0.5391, 0.5635, 0.8466], ["Hf", 0.8818, 0.4648, 0.5377], ["O", 0.8873, 0.0378, 0.6462], ["O", 0.0908, 0.1129, 0.6851], ["O", 0.4639, 0.4243, 0.7931], ["Ta", 0.5301, 0.2617, 0.1989], ["Ta", 0.073, 0.6885, 0.9719], ["O", 0.4235, 0.6843, 0.8505], ["O", 0.581, 0.253, 0.3591], ["O", 0.1807, 0.9502, 0.4144], ["O", 0.5363, 0.3043, 0.595], ["Ta", 0.2989, 0.7762, 0.1863], ["N", 0.1098, 0.0678, 0.1022], ["Ta", 0.4912, 0.0023, 0.6189], ["Hf", 0.2464, 0.1751, 0.0516], ["O", 0.129, 0.3123, 0.0257], ["O", 0.5729, 0.9114, 0.9855], ["N", 0.7041, 0.4273, 0.4858], ["O", 0.53, 0.0946, 0.1857], ["O", 0.3315, 0.5956, 0.2014], ["O", 0.6186, 0.1664, 0.9505], ["O", 0.8481, 0.2723, 0.568], ["Ta", 0.8573, 0.5272, 0.8638], ["N", 0.1691, 0.4316, 0.2857], ["O", 0.6059, 0.7496, 0.5308], ["Ta", 0.151, 0.3787, 0.8785], ["O", 0.8313, 0.4624, 0.718], ["O", 0.1651, 0.6996, 0.8128], ["O", 0.2014, 0.5891, 0.4672], ["O", 0.8596, 0.9572, 0.9224], ["Ta", 0.535, 0.7954, 0.3891], ["O", 0.2363, 0.4619, 0.7201], ["O", 0.2746, 0.7413, 0.6183], ["N", 0.6686, 0.8729, 0.3195], ["O", 0.4797, 0.935, 0.4637], ["Ta", 0.3149, 0.7924, 0.7722], ["O", 0.0465, 0.5929, 0.1132], ["O", 0.3774, 0.0639, 0.9919], ["O", 0.8395, 0.3934, 0.9654], ["Hf", 0.9482, 0.9872, 0.0806], ["O", 0.8626, 0.8671, 0.4583], ["O", 0.9789, 0.5999, 0.6334], ["Hf", 0.3678, 0.5315, 0.3776], ["O", 0.0287, 0.3107, 0.7788], ["N", 0.1468, 0.7368, 0.2898], ["Ta", 0.8118, 0.9751, 0.3362], ["O", 0.6067, 0.5834, 0.6952], ["O", 0.4443, 0.4118, 0.2543], ["O", 0.3206, 0.3705, 0.4649], ["O", 0.4552, 0.8615, 0.7065], ["O", 0.0557, 0.3917, 0.527], ["O", 0.2521, 0.9429, 0.8052], ["Ta", 0.516, 0.0484, 0.9066], ["O", 0.473, 0.8081, 0.2014], ["O", 0.6295, 0.9872, 0.7681], ["O", 0.9189, 0.6834, 0.8955], ["O", 0.7766, 0.9781, 0.1594], ["O", 0.5099, 0.5247, 0.0198], ["Ta", 0.896, 0.7561, 0.5765], ["Ta", 0.1547, 0.0556, 0.2691], ["Ta", 0.9341, 0.1974, 0.6954], ["O", 0.6652, 0.3019, 0.1203], ["O", 0.0975, 0.1802, 0.3825], ["Hf", 0.5969, 0.9369, 0.1584], ["O", 0.27, 0.4819, 0.9672], ["O", 0.0641, 0.7809, 0.5525], ["Ta", 0.1615, 0.3292, 0.4171], ["O", 0.83, 0.8234, 0.7088], ["Ta", 0.6752, 0.2475, 0.4949], ["O", 0.356, 0.7433, 0.3841], ["Ta", 0.3773, 0.4696, 0.0913], ["O", 0.6201, 0.1043, 0.5716], ["O", 0.2396, 0.2148, 0.8628], ["Ta", 0.6185, 0.5729, 0.5265], ["N", 0.821, 0.1712, 0.8191], ["O", 0.2406, 0.7454, 0.0353], ["O", 0.0407, 0.509, 0.8905], ["O", 0.8819, 0.1614, 0.0628], ["O", 0.329, 0.0375, 0.5902], ["O", 0.4013, 0.2967, 0.0751], ["Ta", 0.1976, 0.7924, 0.4446], ["O", 0.7718, 0.1214, 0.3949], ["O", 0.5404, 0.6104, 0.3701], ["O", 0.023, 0.8286, 0.0379], ["Ta", 0.2481, 0.104, 0.7269], ["Ta", 0.3972, 0.3763, 0.6392], ["Hf", 0.1541, 0.5965, 0.6425], ["O", 0.7001, 0.577, 0.9018], ["O", 0.4429, 0.5256, 0.5496], ["O", 0.4392, 0.1022, 0.7631], ["O", 0.2708, 0.1726, 0.2338], ["O", 0.9722, 0.9833, 0.2693]]}, "structure_after_r2scan": {"lattice_angstrom": [[10.936, 0.184, 0.157], [0.184, 11.671, -0.607], [0.157, -0.607, 11.292]], "sites_fractional": [["O", 0.2971, 0.2491, 0.6562], ["Ta", 0.7691, 0.2314, 0.9769], ["Ta", 0.8218, 0.9698, 0.7531], ["Ta", 0.1037, 0.5993, 0.2873], ["O", 0.9589, 0.6184, 0.3784], ["O", 0.2827, 0.9403, 0.2132], ["O", 0.786, 0.6057, 0.579], ["Ta", 0.5212, 0.5795, 0.8381], ["Hf", 0.8815, 0.4495, 0.5644], ["O", 0.895, 0.0331, 0.6235], ["O", 0.1, 0.1135, 0.6683], ["O", 0.45, 0.4403, 0.7822], ["Ta", 0.5253, 0.2555, 0.1945], ["Ta", 0.0755, 0.683, 0.9813], ["O", 0.4057, 0.6995, 0.8591], ["O", 0.5702, 0.254, 0.3569], ["O", 0.1618, 0.9753, 0.4223], ["O", 0.5434, 0.3004, 0.6016], ["Ta", 0.3098, 0.7821, 0.198], ["N", 0.1106, 0.0609, 0.0979], ["Ta", 0.5149, 0.0016, 0.632], ["Hf", 0.2365, 0.1722, 0.0562], ["O", 0.0853, 0.2979, 0.0453], ["O", 0.5896, 0.91, 0.9851], ["N", 0.711, 0.42, 0.4756], ["O", 0.5277, 0.092, 0.1782], ["O", 0.3234, 0.5983, 0.2179], ["O", 0.6175, 0.1518, 0.9495], ["O", 0.8352, 0.2712, 0.5845], ["Ta", 0.8448, 0.5236, 0.8931], ["N", 0.1815, 0.44, 0.2737], ["O", 0.7013, 0.7032, 0.4343], ["Ta", 0.1225, 0.3588, 0.91], ["O", 0.8447, 0.4623, 0.7394], ["O", 0.1579, 0.7119, 0.8207], ["O", 0.2177, 0.6145, 0.4553], ["O", 0.8974, 0.95, 0.8934], ["Ta", 0.5539, 0.7886, 0.387], ["O", 0.2469, 0.4921, 0.6691], ["O", 0.2827, 0.7739, 0.6307], ["N", 0.6471, 0.9116, 0.337], ["O", 0.5398, 0.8526, 0.5483], ["Ta", 0.3027, 0.8208, 0.7905], ["O", 0.0606, 0.6077, 0.1286], ["O", 0.3706, 0.0555, 0.9939], ["O", 0.8246, 0.3871, 0.9714], ["Hf", 0.9458, 0.9847, 0.0677], ["O", 0.8718, 0.8588, 0.4314], ["O", 0.9902, 0.5953, 0.6107], ["Hf", 0.3615, 0.5105, 0.3822], ["O", 0.0278, 0.3073, 0.774], ["N", 0.1586, 0.7619, 0.3015], ["Ta", 0.8133, 0.9725, 0.3378], ["O", 0.5777, 0.6053, 0.684], ["O", 0.4553, 0.4161, 0.2458], ["O", 0.3053, 0.3546, 0.4569], ["O", 0.4533, 0.8956, 0.7832], ["O", 0.0392, 0.3878, 0.4787], ["O", 0.2217, 0.9656, 0.8077], ["Ta", 0.5147, 0.027, 0.9058], ["O", 0.4944, 0.7908, 0.2013], ["O", 0.6498, 0.9901, 0.7554], ["O", 0.9038, 0.6741, 0.9374], ["O", 0.7791, 0.9523, 0.1601], ["O", 0.4841, 0.5245, 0.01], ["Ta", 0.8878, 0.7282, 0.5228], ["Ta", 0.1391, 0.0526, 0.2678], ["Ta", 0.9343, 0.1895, 0.6888], ["O", 0.6634, 0.2995, 0.1251], ["O", 0.0621, 0.1811, 0.3634], ["Hf", 0.5939, 0.9329, 0.1618], ["O", 0.2535, 0.4523, 0.9763], ["O", 0.0626, 0.7816, 0.5494], ["Ta", 0.1606, 0.3178, 0.3723], ["O", 0.8369, 0.8191, 0.667], ["Ta", 0.6688, 0.2508, 0.4898], ["O", 0.3697, 0.8105, 0.3938], ["Ta", 0.3683, 0.4653, 0.0981], ["O", 0.6024, 0.0957, 0.5467], ["O", 0.2296, 0.2128, 0.876], ["Ta", 0.6252, 0.5674, 0.5145], ["N", 0.8322, 0.1599, 0.8186], ["O", 0.2474, 0.7335, 0.0507], ["O", 0.0368, 0.5071, 0.9055], ["O", 0.8649, 0.1484, 0.0641], ["O", 0.3439, 0.0121, 0.5921], ["O", 0.392, 0.2909, 0.0789], ["Ta", 0.202, 0.8306, 0.4575], ["O", 0.7792, 0.1232, 0.3978], ["O", 0.5122, 0.6178, 0.3868], ["O", 0.0283, 0.8272, 0.0428], ["Ta", 0.2569, 0.1076, 0.7222], ["Ta", 0.3833, 0.3805, 0.633], ["Hf", 0.1576, 0.6318, 0.6365], ["O", 0.6809, 0.5832, 0.9029], ["O", 0.4601, 0.49, 0.5295], ["O", 0.4442, 0.108, 0.7714], ["O", 0.2524, 0.1891, 0.2435], ["O", 0.977, 0.9806, 0.2573]]}, "run_times": ["r²SCAN and HSE06 on the channel's crystal in our DFT code (4 atoms): 11 s on 16 vCPUs (Intel Xeon).", "melt, quench and vibrations of the glass with PET-MAD, 6 runs (99 atoms): 874 to 940 s each on 4 vCPUs (Intel Xeon).", "r²SCAN relaxation of the glass in our DFT code, 6 runs (99 atoms): 133 to 1,050 s each on 16 vCPUs (AMD EPYC, Intel Xeon).", "levels of the glass in our DFT code, once with HSE06 and twice with dielectric-dependent PBE0, 6 runs (99 atoms): 275 to 479 s each on 16 vCPUs (AMD EPYC, Intel Xeon).", "melt and quench of the insulator on the channel with PET-MAD, 10 runs (275 atoms): 544 to 1,701 s each on 16 vCPUs (AMD EPYC, Intel Xeon).", "r²SCAN relaxation of the stack in our DFT code, 10 runs (365 atoms): 399 to 1,304 s each on 16 vCPUs (Intel Xeon)."]}